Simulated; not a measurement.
{"formula": "Ba2SiO4", "space_group": "Pnma", "property": "Seebeck coefficient against doping and temperature", "of": {"carriers": "electrons"}, "method": {"name": "Boltzmann equation at a constant relaxation time, on r²SCAN's bands with spin–orbit coupling", "program": "The DFT code and BoltzTraP2 26.3.1", "known_error": "In our only tests with gaps over 1 eV in r²SCAN, on three oxides and TiCoSb, whose gaps reach 2.2 eV, it fell short of all 14 measured coefficients, typically by a third. Our checks add no k-points between the lines that a note describes, so a value can occasionally be off by several times what they show, above all where many bands cross near an edge, as in a supercell."}, "notes": ["Each mass is that of one parabolic band with as many electrons and the same conductivity or Seebeck coefficient.", "The values without an axis are for grains of all orientations side by side.", "While one sign of carrier conducts, the coefficient depends on how the relaxation time changes with energy, and not on its length. The second set of values has scattering in proportion to the density of states, which in doped crystals missed measurements by more, nearly always falling short, and sometimes had the wrong sign.", "Doping only moves the Fermi level in the static crystal's bands, which is crude at 10²¹ per cm³. Phonon drag and polarons are left out, and whether the crystal can be so doped or so heated isn't calculated.", "The remaining notes are on the crystal's structure and ground state.", "The gap in r²SCAN is typically 20 to 30% too narrow, by our tests."], "values": {"net_doping_per_cm3": [1e+18, 1e+19, 1e+20, 1e+21], "seebeck_coefficient_microvolt_per_K": {"300 K": [-453, -259, -97, -52], "600 K": [-554, -358, -180, -102], "900 K": [-640, -443, -259, -142]}, "seebeck_coefficient_with_scattering_by_density_of_states_microvolt_per_K": {"300 K": [-404, -212, -58, 32], "600 K": [-488, -291, -108, 16], "900 K": [-545, -347, -157, -13]}, "seebeck_coefficient_by_axis_microvolt_per_K": {"a": {"300 K": [-455, -261, -99, -69], "600 K": [-564, -368, -192, -119], "900 K": [-658, -461, -278, -153]}, "b": {"300 K": [-454, -260, -99, -64], "600 K": [-563, -367, -192, -120], "900 K": [-662, -465, -283, -164]}, "c": {"300 K": [-451, -257, -93, -9], "600 K": [-539, -342, -158, -45], "900 K": [-602, -404, -215, null]}}, "conductivity_over_relaxation_time_1e18_per_ohm_m_s": {"300 K": [0.037, 0.37, 3.4, 21], "600 K": [0.033, 0.33, 3.1, 20], "900 K": [0.027, 0.27, 2.6, 19]}, "conductivity_over_relaxation_time_by_axis_1e18_per_ohm_m_s": {"a": {"300 K": [0.027, 0.27, 2.6, 20], "600 K": [0.025, 0.25, 2.4, 19], "900 K": [0.022, 0.22, 2.1, 18]}, "b": {"300 K": [0.039, 0.39, 3.7, 28], "600 K": [0.036, 0.36, 3.4, 27], "900 K": [0.032, 0.32, 3.1, 26]}, "c": {"300 K": [0.046, 0.45, 4.1, 15], "600 K": [0.038, 0.38, 3.4, 14], "900 K": [0.028, 0.28, 2.5, 13]}}, "fermi_level_above_the_conduction_band_bottom_eV": {"300 K": [-0.07, -0.01, 0.1, 0.32], "600 K": [-0.2, -0.08, 0.07, 0.29], "900 K": [-0.37, -0.19, 0.01, 0.26]}, "conductivity_mass_in_electron_masses": {"300 K": [0.75, 0.76, 0.82, 1.4], "600 K": [0.85, 0.85, 0.92, 1.4], "900 K": [1.0, 1.0, 1.1, 1.5]}, "seebeck_mass_in_electron_masses": {"300 K": [0.73, 0.73, 0.74, 1.8], "600 K": [0.8, 0.81, 0.86, 1.9], "900 K": [1.0, 1.0, 1.1, 1.9]}, "highest_power_factor_over_relaxation_time_1e10_W_per_m_K2_s": {"300 K": 5.7, "600 K": 21, "900 K": 38}, "doping_at_that_power_factor_per_cm3": {"300 K": 1e+21, "600 K": 1e+21, "900 K": 1e+21}, "seebeck_coefficient_at_that_power_factor_microvolt_per_K": {"300 K": -52, "600 K": -102, "900 K": -142}, "with_a_coefficient_of_at_least_100_microvolt_per_K": {"highest_power_factor_over_relaxation_time_1e10_W_per_m_K2_s": {"300 K": 3.4}, "doping_at_that_power_factor_per_cm3": {"300 K": 5e+19}, "seebeck_coefficient_at_that_power_factor_microvolt_per_K": {"300 K": -141}}, "gap_of_these_bands_eV": 5.4}, "structure": {"cell": {"a": 7.521, "b": 5.802, "c": 10.257}, "sites": [["Ba", "4c", 0.0086, 0.25, 0.1943], ["Ba", "4c", 0.3389, 0.25, 0.9155], ["Si", "4c", 0.272, 0.25, 0.5794], ["O", "4c", 0.1941, 0.25, 0.4291], ["O", "4c", 0.4885, 0.25, 0.584], ["O", "8d", 0.1929, 0.0189, 0.6498]], "relaxed_in": "r²SCAN", "starting_structure": "a calculated one from the Materials Project"}, "ground_state": {"method": "r²SCAN", "program": "dft", "energy_above_hull_meV_per_atom": 0, "magnetic_order": "none"}, "notes_on_the_results": {"notes": ["The bands have a gap of 5.40 eV, against a gap of 5.40 eV without spin–orbit coupling.", "Within 0.3 eV of their bottom, the conduction bands have minima at Γ (one valley) and at Γ (one valley, 0.22 eV higher).", "The sums count the calculated bands' states within 1.2 eV of the band edges, with BoltzTraP2's limit on the Fermi function's argument (fd._FD_XMAX) set to 60. For the second set, our script finds the mean squared velocity at each energy in bins of 0.005 meV, on up to eight randomly shifted k-meshes.", "BoltzTraP2 interpolated the bands from 248 k-points that symmetry leaves distinct, and misses further points near the edges by about 1 meV. The crystal's lattice planes lie up to 10.3 Å apart, so each k-point near a band edge was put on a line of 12 across the zone, at right angles to those planes. As a check, the sums were repeated with lines of half as many, and with a Fourier series that is smoother from one line to the next, each time with other random shifts. That changes the given tables of Seebeck coefficients and conductivities by 4% or less, with a coefficient's size taken as at least 86 μV/K and at most 500. Any that it changes by over 5%, or doesn't give, is null, as is an axis's coefficient wherever its conductivity is. So is any mass or power factor that rests on one, or itself changes by over 10%, or whose best doping isn't settled.", "The highest power factor is sought among the dopings of 10¹⁷ to 10²¹ per cm³ that give the coefficient the carriers' own sign, and leave the Fermi level within 0.5 eV of the gap. At 300, 600 and 900 K it is still rising at one of those limits. At 300 K its coefficient is under 100 μV/K in size, so the carriers' own conduction of heat would leave a poor thermoelectric."]}, "run_times": {"this_property": ["r²SCAN+SOC single point with band energies, 4 runs (28 atoms, 24 k-points): from 25 s (bands at 17 k-points) to 1.8 min (bands at 163 k-points) on 16 vCPUs, summing to 4.1 min.", "BoltzTraP2, band interpolation and Boltzmann transport, 3 runs (28 atoms, 30 bands): from 40 s (248 irreducible k-points) to 42 s (155 irreducible k-points) on 4 vCPUs (AMD EPYC), summing to 2.0 min.", "BoltzTraP2, band interpolation and search for valleys (28 atoms, 30 bands, 91 irreducible k-points): 3 s on 4 vCPUs (AMD EPYC).", "Together these used 73 vCPU-minutes."]}}